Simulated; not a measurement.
{"formula": "Mg2CrPt9", "space_group": "P4/mmm", "property": "Bader charges", "method": {"name": "r²SCAN, with Bader's analysis of the density", "program": "our DFT code", "known_error": "In our tests on over 100 crystals, our DFT code's and VASP's mean charges of an element differed by 0.01 e in the median, and by about 0.3 e at most, in perchlorates, where our DFT code's match a calculation with all the electrons."}, "notes": ["Sites are numbered by element in the order of the structure's list, and are given only where an element's atoms differ by 0.05 e or more.", "A Bader charge is not an oxidation state: in a salt it's usually smaller, and in an alloy it also counts how the atoms share the space.", "Our own script averages the atoms' charges, and gives any maximum of the density on a bond between two like atoms of a non-metal or metalloid to those atoms.", "Electrons between the atoms, as in an electride, count as an atom's unless the density has a maximum there.", "The values leave out spin–orbit coupling.", "The remaining notes are on the crystal's structure and ground state.", "r²SCAN can give a metal moments that are too large, or that the real one lacks, and can choose the wrong order."], "caution": "The crystal's structure or ground state is in some doubt; see the notes after the results.", "structure": {"cell": {"a": 3.925, "c": 11.714}, "sites": [["Mg", "2g", 0, 0, 0.3341], ["Cr", "1a", 0, 0, 0], ["Pt", "1c", 0.5, 0.5, 0], ["Pt", "2e", 0, 0.5, 0.5], ["Pt", "2h", 0.5, 0.5, 0.3321], ["Pt", "4i", 0, 0.5, 0.1631]], "relaxed_in": "r²SCAN", "starting_structure": "a calculated one from the Alexandria database"}, "values": {"mean_charges_e": {"Mg": 1.66, "Cr": 1.21, "Pt": -0.5}, "charges_of_unlike_sites_e": {"Pt1": -0.37, "Pt2": -0.56, "Pt3": -0.56, "Pt4": -0.48}, "mean_basin_volumes_Å3": {"Mg": 4.9, "Cr": 9.3, "Pt": 17.9}}, "ground_state": {"method": "r²SCAN", "program": "our DFT code", "energy_above_hull_meV_per_atom": 0, "magnetic_order": "antiferromagnetic"}, "notes_on_the_results": {"notes": ["The remaining notes are on the crystal's structure and ground state.", "A non-collinear magnetic order, of which none was calculated, is likely to be lower."]}, "run_times": {"this_property": ["Our DFT code, r²SCAN single point with Bader charges (24 atoms, 400 k-points, spin-polarised): 74 s on 16 vCPUs (AMD EPYC)."]}}